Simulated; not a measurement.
{"formula": "BiScS3", "space_group": "R3c", "property": "barrier to an ion's migration", "of": {"ion": "Sc", "charge": 3, "mechanism": "vacancy", "path": "the easiest"}, "method": {"name": "r²SCAN in a supercell, on paths from nudged elastic bands in the learned potential PET-MAD", "program": "The DFT code, with UPET 0.3.1 and ASE 3.30 for the paths", "known_error": ""}, "notes": ["The barrier is the least energy, above the lowest form of one isolated vacancy, at which the hops that were found join into an endless path. The energy to make the vacancy, its binding to other defects, and zero-point motion are left out.", "The supercell has 80 atoms and repeats every 13.7 Å, with the crystal's lattice held. The vacancy is made by removing Sc³⁺, against a uniform background charge, so no polaron goes with it. A real vacancy may take a lower charge than that.", "The potential's own figures and the size corrections come from structures that the learned potential PET-MAD relaxed and DFT didn't. The potential was trained on r²SCAN, and has no notion of charge.", "Each energy has its own size correction, for the strain between the defect and its periodic copies, which the potential finds in a cell of 320 atoms. By a sum over point charges, the charge's interaction with its copies makes the barrier too high by about 3.7 eV divided by the static permittivity, which wasn't calculated.", "The search follows a limited number of forms and hops, and can miss a lower path.", "Fixed settings of the search for hops, unless a run says otherwise: BFGS relaxes the defect's forms to 0.015 eV/Å or for 150 steps, whichever comes first. Each hop is first relaxed halfway along, in up to 5 of the roomiest ways past the atoms in between. Only hops that may bear on a barrier, and a few more, get a band, by one of those ways. Another way gets one only if its middle lies below that band's top, so a lower way can be missed. A band starts with 5 to 9 images between its ends, and has springs of 1 eV/Å² and the improved tangent. FIRE moves it to 0.3 eV/Å or for 25 steps, and then, with its top image climbing and looser limits for the others, to 0.04 eV/Å or for 80 steps. A band that passes a resting place is split there. A top image that hasn't settled is then moved on its own, by BFGS. A hop is given up if its ends relax to other places, if over 0.12 eV/Å is left on its top image, or if an atom jumps over 2.2 Å between images. In a larger cell BFGS relaxes each form and saddle to 0.01 eV/Å or for 110 steps, with a saddle kept from moving along its unstable mode, or along its band if none is found. It counts as lost there if its fastest atom's distance to one of its 4 nearest neighbours changes by over 0.3 Å. Any band still running 120 minutes into the search is stopped, and so is any relaxation at 180 minutes.", "Fixed settings of the denser bands in PET-MAD: up to 12 hops that still have no saddle, and may decide the easiest path or the barrier that was asked for, get such bands from two starts, and keep the lower. Those have 7 to 35 images between their ends, whatever number the run has set, and springs of 5 eV/Å². FIRE moves them whole for up to 250 steps, and only then do their top images climb, by BFGS. They are given up 220 minutes into the search, and in this potential the search's other two limits on time are 180 minutes longer than usual.", "Fixed settings of DFT's correction of a hop: it takes up to 10 quasi-Newton steps, which start from the potential's force constants and move no atom over 0.2 Å. They end once the next is predicted to change the energy by under 0.02 eV, or 0.06 after the last that is allowed, and that change is added. A saddle whose first forces reach 0.15 eV/Å (rms) is also tested by a step off it, if any step is left.", "The values leave out spin–orbit coupling.", "The remaining notes are on the crystal's structure and ground state.", "Without spin–orbit coupling, the gap in r²SCAN of a compound of Pb, Bi or Po can be far wider than the real one, as it is in PbTe and Bi₂Te₃.", "With spin–orbit coupling a gap in r²SCAN is usually too narrow, so it needn't be nearer the real one than the gap without."], "caution": "Some of these results are doubtful; see the notes after them.", "structure": {"cell": {"a": 6.83, "c": 17.834}, "sites": [["Bi", "6a", 0, 0, 0], ["Sc", "6a", 0, 0, 0.1996], ["S", "18b", 0.0614, 0.3481, 0.2727]], "relaxed_in": "r²SCAN", "starting_structure": "a calculated one, made by putting other elements into a structure from the Materials Project or the Crystallography Open Database and relaxing it with the learned potential PET-OMat"}, "values": {"barrier_by_its_own_sites_alone_eV": 2.43, "path_crosses_the_crystal": "in the ab plane", "hops_calculated_in_DFT": [{"between": "two Sc sites", "length_Å": 6.83, "direction": "along a", "saddle_above_the_lowest_form_eV": 2.43}, {"between": "two Sc sites", "length_Å": 4.94, "direction": "along ⟨2 −2 1⟩", "saddle_above_the_lowest_form_eV": 2.55}], "neighbours_of_the_moving_ion": {"at_the_limiting_saddle": "4 S at 2.40 to 2.67 Å, 1 more S at 3.04 Å and 2 Bi at 3.17 to 3.47 Å", "nearest_other_atom_there": "S at 3.45 Å", "nearest_S_there_had_they_not_moved": "1.91 to 3.43 Å", "nearest_S_when_it_is_on_its_lattice_site": "6 at 2.56 to 2.63 Å"}, "size_correction_in_the_barrier_eV": -0.07, "by_the_learned_potential_alone": {"barrier_by_its_own_sites_alone_eV": 2.4, "energies_along_the_limiting_hop_without_size_correction_eV": [0.0, 1.18, 0.74, 0.19, 0.08, 0.02, 0.39, 1.06, 1.64, 1.88, 2.18, 2.35, 2.19, 2.23, 2.37, 2.33, 2.2, 2.1, 1.98, 1.94, 2.03, 2.17, 2.36, 2.47, 2.39, 2.19, 1.93, 1.74, 1.47, 0.97, 0.36, 0.05, 0.01, 0.1, 0.22, 1.09, 0.0], "limiting_hop_bows_by_Å": 1.9}}, "ground_state": {"method": "r²SCAN", "program": "dft", "energy_above_hull_meV_per_atom": 38, "magnetic_order": "none"}, "notes_on_the_results": {"notes": ["Only hops between Sc's own sites were tried, and the limiting one is 6.83 Å long, while Bi has like sites 3.56 Å from them. A path by way of those is probably lower, so this needn't be Sc's real barrier. In three zinc-blende alloys, an ion's barrier by such long hops was 1.7 to 2.3 times that by short ones, at a composition where it had most of the sites.", "In the potential, and before any correction for the cell's size, the limiting hop has a resting place on the way, 2.44 eV below the saddle.", "On the potential's vacancy and saddle, r²SCAN found forces of 0.07 eV/Å (rms). Relaxing them in r²SCAN moved atoms by up to 0.07 Å. That took 1 step for the vacancy and 1 step for the saddle.", "Of 3 candidate hops, the potential has a finished band for each. With no correction for the cell's size, it has the limiting hop's top at 2.47 eV. The lowest hop that this calculation left to the potential is one of 7.13 Å along ⟨−1 1 1⟩, with its top at 3.17 eV.", "Joining hops into one network in all three directions takes 2.55 eV, by a calculation that rests partly on structures which only the potential relaxed. The 2.55 eV is by Sc's own sites alone, and a path by way of Bi's is probably lower.", "In the supercell the potential has 2.47 eV for the saddle that limits its own easiest path, and on the same structures, with no atom moved, a second potential, PET-OMat, has 2.43 eV."]}, "run_times": {"this_property": ["The learned potential PET-MAD, relaxations and nudged elastic bands for a vacancy's hops, then single points of the smaller cell in PET-OMat (79 atoms, at least 3 paths, minima and saddles relaxed again with 319 atoms): 54 min on 16 vCPUs (AMD EPYC).", "The learned potential PET-MAD, finite-difference Hessian to precondition DFT's steps, 3 runs (79 atoms): 51 to 63 s each on 4 vCPUs, summing to 2.8 min.", "r²SCAN single point, 6 runs (79 atoms, 1 k-point, charged cell): 26 to 44 s each on 4 vCPUs (AMD EPYC), summing to 3.3 min.", "Together these used 15 vCPU-hours."]}}